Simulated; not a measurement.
{"formula": "CdCON2H4Cl2", "space_group": "P-1", "property": "point defect", "of": {"defect": "Eu on Cd's site"}, "method": {"name": "DD-RSH-CAM supercell at one k-point, with the atoms held where r²SCAN+rVV10 left them after a search in PBEsol, and corrected for its size", "program": "VASP 6.6.1, with our DFT code for the band gap and the permittivities, and pydefect 0.10.1 for the correction", "known_error": "Levels of a 4f shell weren't checked against measurement, but in r²SCAN Eu's lay 1.1 and 2.9 eV nearer the valence band, in two crystals, than an empirical model of spectra puts them."}, "notes": ["Charges from +1 to −3 were calculated, in a supercell of 88 atoms whose images lie 10.4 Å apart. There, at one mean-value k-point, away from Γ, VASP relaxed 20 defect structures with PBEsol, and then, with r²SCAN+rVV10, the best at each charge that the defect held. A relaxation stops, often at its first step in the second functional, once it is predicted to gain under 4 meV more in the first or 8 meV in the second, and that gain is counted. One that runs out of steps may have up to 50 meV left. The size correction (after Kumagai and Oba) uses a static permittivity of 4.6 to 6.9 by axis.", "Each charge's spin was set by Hund's rule.", "The remaining notes are on the crystal's structure and ground state.", "The gap in r²SCAN+rVV10 is typically 20 to 30% too narrow, by our tests."], "caution": "Some of these results are doubtful; see the notes after them.", "values": {"stable_charges": null, "transition_levels": null}, "structure": {"cell": {"a": 3.739, "b": 8.072, "c": 9.648, "alpha": 76.63, "beta": 85.81, "gamma": 83.45}, "sites": [["Cd", "2i", 0.2633, 0.3823, 0.1828], ["C", "2i", 0.3221, 0.9713, 0.3135], ["O", "2i", 0.2145, 0.1228, 0.3245], ["N", "2i", 0.2288, 0.8386, 0.4151], ["N", "2i", 0.4802, 0.0613, 0.8011], ["H", "2i", 0.0828, 0.8579, 0.5041], ["H", "2i", 0.3343, 0.7182, 0.4134], ["H", "2i", 0.3727, 0.182, 0.801], ["H", "2i", 0.3698, 0.964, 0.8697], ["Cl", "2i", 0.19, 0.695, 0.9894], ["Cl", "2i", 0.2933, 0.5015, 0.6816]], "relaxed_in": "r²SCAN+rVV10", "starting_structure": "a measured one from the Crystallography Open Database"}, "ground_state": {"method": "r²SCAN+rVV10", "program": "our DFT code", "energy_above_hull_meV_per_atom": 11, "magnetic_order": "none"}, "notes_on_the_results": {"notes": ["VASP then ran DD-RSH-CAM on five of the defect's structures and on the perfect cell, with the atoms held. Those are the states that were stable in r²SCAN or might become so, with any other spin that lay lowest in PBEsol but that neither of the two could hold, and the hybrid hasn't tested any other charge. The valence-band top is the perfect cell's highest level, moved by r²SCAN's step from its k-point to the true top, and the gap of 7.4 eV is DD-RSH-CAM's by our DFT code. DD-RSH-CAM's share of exact exchange falls from 100% at short range to 35% at long range, which is the inverse of the crystal's electronic permittivity, and is half way between at 0.4 Å.", "Its levels in DD-RSH-CAM aren't settled, since not every run finished soundly.", "Counting from the valence-band top, the study from r²SCAN+rVV10's energies, in HSE06's gap of 5.3 eV, has (+1/0) at 2.07 eV; (0/−2) at 4.70 eV. That puts (+1/0) 3.18 eV and (0/−2) 0.56 eV below HSE06's conduction-band bottom.", "These further numbers aren't settled. By DD-RSH-CAM's own states, at 0, −1, −2 and −3, (0/−2) lies 1.04 eV below the conduction-band bottom."]}, "run_times": {"this_property": ["Our DFT code, r²SCAN DFPT permittivity and Born charges with their ground state (22 atoms, 36 k-points, further k-points of its own for the field's response): 31 s on 16 vCPUs (AMD EPYC).", "Our DFT code, RPA@r²SCAN dielectric matrix at one q-point with its ground state (22 atoms, 3 k-points, 1,173 empty bands, 150 eV screening cutoff): 42 s on 16 vCPUs (Intel Xeon).", "Our DFT code, DD-RSH-CAM single point (22 atoms, 20 k-points): 80 s on 16 vCPUs (Intel Xeon).", "Our DFT code, DD-RSH-CAM's screened stand-in single point with band energies (22 atoms, 20 k-points, bands at 2 k-points): 98 s on 16 vCPUs (AMD EPYC).", "Our DFT code, r²SCAN single point (22 atoms, 36 k-points): 17 s on 4 vCPUs (AMD EPYC).", "Our DFT code, r²SCAN single point (22 atoms, 144 k-points): 12 s on 16 vCPUs (AMD EPYC).", "Our DFT code, r²SCAN single point with band energies, 2 runs (22 atoms, 36 k-points): 7 s (bands at 29 k-points) and 14 s (bands at 131 k-points) on 16 vCPUs (AMD EPYC).", "Our DFT code, HSE06 single point with band energies (22 atoms, 20 k-points, bands at 2 k-points): 46 s on 16 vCPUs (AMD EPYC).", "Our DFT code, r²SCAN single point with band energies (22 atoms, 96 k-points, bands at 4 k-points): 9 s on 16 vCPUs (AMD EPYC).", "Our DFT code, r²SCAN DFPT Γ-point phonons, permittivity and Born charges with their ground state (22 atoms, 36 k-points, further k-points of its own for the field's response): 41 s on 16 vCPUs (AMD EPYC).", "pydefect, finite-size charge corrections, 26 runs: 2 to 4 s each on 4 vCPUs, summing to 69 s.", "Its runs, timed or not, include those on the perfect crystal, and the semilocal search for the defect's structures."]}}